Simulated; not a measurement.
{"formula": "BiAsSe", "space_group": "Pnma", "property": "phonon spectrum", "method": {"name": "harmonic phonons by finite displacements in r²SCAN+rVV10", "program": "The DFT code for the forces and phonopy 4.13 for the interpolation, with our own scripts for the force constants and sums", "known_error": "In our tests on crystals that r²SCAN makes metals without moments, the entropy at 298 K was typically 2% from the measured one and at worst 13% too low (13 crystals), the highest optical frequency at Γ, without any longitudinal shift, typically 4% and at worst 14% (14), and the zone's boundary wasn't tested."}, "notes": ["The force constants are from frozen waves at 8 distinct wavevectors, on a superlattice that is at least 7 Å across.", "The electrons are smeared by 0.15 eV, which weakens any anomaly that comes from the Fermi surface.", "On a superlattice under 10 Å across the displacements may be off by 5% or more, since it has few of the long waves on which they rest.", "The sums over the modes are given whether or not the crystal survives to each temperature, and leave out anharmonicity, thermal expansion and the electrons' part.", "The k-points can move a metal's low modes far: in our tests a denser mesh raised one by half in one metal, and made a large imaginary one real in another.", "An instability that the Fermi surface causes between the calculated wavevectors could be missed, as could a weak one to a uniform strain.", "The Debye temperature is that of a Debye spectrum with the same mean frequency, and can lie far from the usual one, which rests on the sound waves.", "The dispersion's lines are in the reciprocal axes of the conventional cell, and run from Γ up to the wave that doubles the primitive cell. A point with * is interpolated, which is least sure for the lowest branches, and can make a real mode imaginary. On a superlattice under 10 Å across, a low mode with * can be off by half or more, as one was in our test of HfVGe.", "Wavevectors q are in the reciprocal axes of the conventional cell.", "The vibrations are calculated without spin–orbit coupling, which can shift them with such heavy atoms."], "caution": "Some of these results are doubtful; see the notes after them.", "structure": {"cell": {"a": 8.031, "b": 3.889, "c": 10.152}, "sites": [["Bi", "4c", 0.1386, 0.25, 0.2107], ["As", "4c", 0.0986, 0.25, 0.4879], ["Se", "4c", 0.0944, 0.25, 0.8509]], "relaxed_in": "r²SCAN+rVV10", "starting_structure": "a calculated one from the Alexandria database"}, "values": {"has_imaginary_modes": false, "highest_frequency_cm-1": 251, "optical_frequencies_at_gamma_cm-1": [31, 34, 34, 44, 48, 55, 61, 65, 67, 68, 69, 75, 87, 94, 102, 102, 117, 120, 127, 143, 144, 156, 158, 159, 162, 182, 184, 185, 195, 202, 202, 250, 251], "frequencies_at_zone_boundary_cm-1": {"q = (0, 0, 1/2)": [23, 23, 24, 24, 33, 33, 47, 47, 55, 55, 65, 65, 73, 73, 82, 82, 96, 96, 114, 114, 124, 124, 144, 144, 159, 159, 161, 161, 183, 183, 191, 191, 202, 202, 250, 250], "q = (1/2, 0, 0)": [27, 27, 34, 34, 41, 41, 50, 50, 54, 54, 64, 64, 68, 68, 78, 78, 97, 97, 110, 110, 143, 143, 148, 148, 159, 159, 174, 174, 182, 182, 190, 190, 203, 203, 251, 251], "q = (1/2, 0, 1/2)": [33, 33, 36, 36, 39, 39, 46, 46, 52, 52, 65, 65, 73, 73, 77, 77, 99, 99, 109, 109, 144, 144, 147, 147, 159, 159, 176, 176, 177, 177, 190, 190, 203, 203, 251, 251], "q = (0, 1/2, 1/2)": [42, 42, 51, 51, 55, 55, 62, 62, 66, 66, 84, 84, 88, 88, 97, 97, 100, 100, 109, 109, 128, 128, 150, 150, 166, 166, 174, 174, 175, 175, 180, 180, 202, 202, 203, 203], "q = (0, 1/2, 0)": [43, 43, 51, 51, 57, 57, 59, 59, 67, 67, 84, 84, 89, 89, 97, 97, 102, 102, 109, 109, 129, 129, 150, 150, 165, 165, 173, 173, 177, 177, 180, 180, 202, 202, 203, 203], "q = (1/2, 1/2, 1/2)": [48, 48, 48, 48, 58, 58, 58, 58, 76, 76, 76, 76, 96, 96, 96, 96, 101, 101, 101, 101, 154, 154, 154, 154, 166, 166, 166, 166, 174, 174, 174, 174, 203, 203, 203, 203], "q = (1/2, 1/2, 0)": [48, 48, 48, 48, 59, 59, 59, 59, 74, 74, 74, 74, 96, 96, 96, 96, 102, 102, 102, 102, 154, 154, 154, 154, 166, 166, 166, 166, 175, 175, 175, 175, 203, 203, 203, 203]}, "dispersion_cm-1": {"(ζ, 0, 0)": {"ζ = 0": [0, 0, 0, 31, 34, 34, 44, 48, 55, 61, 65, 67, 67, 69, 75, 87, 94, 102, 102, 117, 120, 127, 143, 144, 156, 158, 159, 162, 182, 184, 185, 195, 202, 202, 250, 251], "ζ = 1/4*": [15, 20, 24, 33, 37, 42, 46, 46, 58, 60, 62, 64, 67, 70, 77, 82, 96, 101, 105, 114, 127, 134, 155, 155, 157, 158, 159, 162, 180, 185, 188, 195, 202, 203, 250, 251], "ζ = 1/2": [27, 27, 34, 34, 41, 41, 50, 50, 54, 54, 64, 64, 68, 68, 78, 78, 97, 97, 110, 110, 143, 143, 148, 148, 159, 159, 174, 174, 182, 182, 190, 190, 203, 203, 251, 251]}, "(0, ζ, 0)": {"ζ = 0": [0, 0, 0, 31, 34, 34, 44, 48, 55, 61, 65, 67, 67, 69, 75, 87, 94, 102, 102, 117, 120, 127, 143, 144, 156, 158, 159, 162, 182, 184, 185, 195, 202, 202, 250, 251], "ζ = 1/4*": [27, 36, 40, 41, 54, 56, 57, 62, 64, 70, 71, 74, 75, 76, 92, 94, 95, 96, 103, 106, 151, 151, 152, 156, 157, 157, 158, 163, 163, 166, 181, 185, 204, 205, 227, 228], "ζ = 1/2": [43, 43, 51, 51, 57, 57, 59, 59, 67, 67, 84, 84, 89, 89, 97, 97, 102, 102, 109, 109, 129, 129, 150, 150, 165, 165, 173, 173, 177, 177, 180, 180, 202, 202, 203, 203]}, "(0, 0, ζ)": {"ζ = 0": [0, 0, 0, 31, 34, 34, 44, 48, 55, 61, 65, 67, 67, 69, 75, 87, 94, 102, 102, 117, 120, 127, 143, 144, 156, 158, 159, 162, 182, 184, 185, 195, 202, 202, 250, 251], "ζ = 1/4*": [13, 13, 23, 29, 32, 34, 45, 48, 51, 63, 65, 67, 69, 70, 78, 84, 96, 96, 109, 117, 121, 126, 143, 144, 158, 159, 160, 162, 182, 184, 187, 194, 202, 202, 250, 251], "ζ = 1/2": [23, 23, 24, 24, 33, 33, 47, 47, 55, 55, 65, 65, 73, 73, 82, 82, 96, 96, 114, 114, 124, 124, 144, 144, 159, 159, 161, 161, 183, 183, 191, 191, 202, 202, 250, 250]}}, "density_of_states": {"bin_width_cm-1": 20, "percent_of_modes": [0, 6, 15, 16, 10, 8, 2, 13, 14, 5, 8, 1, 2]}, "mean_frequency_cm-1": 117, "mean_frequency_by_element_cm-1": {"Bi": 75, "As": 150, "Se": 125}, "debye_temperature_of_the_mean_frequency_K": 224, "widest_gap_cm-1": 7, "branch_groups": [{"branches": 32, "range_cm-1": [0, 195], "kinetic_energy_percent": {"Bi": 37, "Se": 37, "As": 25}}, {"branches": 4, "range_cm-1": [202, 251], "kinetic_energy_percent": {"As": 99}}], "zero_point_energy_meV_per_atom": 21.7, "vibrational_free_energy_meV_per_atom": {"50 K": 20, "100 K": 13, "200 K": -15, "298 K": -55, "600 K": -220, "1000 K": -500}, "vibrational_entropy_J_per_K_mol_atoms": {"50 K": 8.0, "100 K": 19.0, "200 K": 34.0, "298 K": 43.4, "600 K": 60.6, "1000 K": 73.3}, "isochoric_heat_capacity_J_per_K_mol_atoms": {"50 K": 11.9, "100 K": 19.3, "200 K": 23.2, "298 K": 24.1, "600 K": 24.7, "1000 K": 24.9}, "isochoric_specific_heat_at_298_K_J_per_g_K": 0.2, "mean_on_site_force_constant_N_per_m": {"Bi": 93, "As": 117, "Se": 81}, "rms_displacement_along_one_axis_at_298_K_Å": {"Bi": 0.115, "As": 0.111, "Se": 0.109}, "rms_displacement_along_one_axis_at_0_K_Å": {"Bi": 0.037, "As": 0.045, "Se": 0.045}, "rms_displacement_by_axis_at_298_K_Å": {"Bi": {"a": 0.117, "b": 0.101, "c": 0.125}, "As": {"a": 0.122, "b": 0.1, "c": 0.109}, "Se": {"a": 0.112, "b": 0.093, "c": 0.121}}}, "ground_state": {"method": "r²SCAN+rVV10", "program": "dft", "energy_above_hull_meV_per_atom": 62, "magnetic_order": "none"}, "notes_on_the_results": {"notes": ["The zone's boundary is listed only where a wave doubles the cell. The softest mode there has 68% of its kinetic energy on Bi, 21% on Se and 11% on As, and moves the atoms mostly along a.", "It's calculated as a metal, without LO–TO splitting, so if the real crystal has a gap, the top of each band of modes may be too low."]}, "run_times": {"this_property": ["r²SCAN+rVV10 single point, 51 runs: from 17 s (12 atoms, 256 k-points) to 2.2 min (24 atoms, 128 k-points) on 16 vCPUs, summing to 61 min.", "phonopy, phonon spectrum and thermal properties from given force constants (12 atoms): 2 s on 4 vCPUs (AMD EPYC).", "phonopy, phonon density of states from given force constants (12 atoms): 2 s on 4 vCPUs (AMD EPYC).", "phonopy, phonon dispersion from given force constants (12 atoms): 2 s on 4 vCPUs (AMD EPYC).", "Together these used 16 vCPU-hours."]}}